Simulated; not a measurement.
{"formula": "CuAu2Zn3", "space_group": "Cmmm", "property": "Bader charges", "method": {"name": "r²SCAN, with Bader's analysis of the density", "program": "our DFT code", "known_error": "In our tests on over 100 crystals, our DFT code's and VASP's mean charges of an element differed by 0.01 e in the median, and by about 0.3 e at most, in perchlorates, where our DFT code's match a calculation with all the electrons."}, "notes": ["Sites are numbered by element in the order of the structure's list, and are given only where an element's atoms differ by 0.05 e or more.", "A Bader charge is not an oxidation state: in a salt it's usually smaller, and in an alloy it also counts how the atoms share the space.", "Our own script averages the atoms' charges, and gives any maximum of the density on a bond between two like atoms of a non-metal or metalloid to those atoms.", "Electrons between the atoms, as in an electride, count as an atom's unless the density has a maximum there.", "The values leave out spin–orbit coupling."], "values": {"mean_charges_e": {"Cu": 0.02, "Au": -0.7, "Zn": 0.46}, "charges_of_unlike_sites_e": {"Zn1": 0.42, "Zn2": 0.48}, "mean_basin_volumes_Å3": {"Cu": 12.8, "Au": 19.8, "Zn": 11.8}}, "structure": {"cell": {"a": 4.058, "b": 12.234, "c": 3.54}, "sites": [["Cu", "2a", 0, 0, 0], ["Au", "4i", 0, 0.3381, 0], ["Zn", "2c", 0.5, 0, 0.5], ["Zn", "4j", 0, 0.1589, 0.5]], "relaxed_in": "r²SCAN", "starting_structure": "a calculated one from the Alexandria database"}, "ground_state": {"method": "r²SCAN", "program": "our DFT code", "energy_above_hull_meV_per_atom": 16, "magnetic_order": "none"}, "run_times": {"this_property": ["Our DFT code, r²SCAN single point with Bader charges (6 atoms, 972 k-points): 33 s on 4 vCPUs (AMD EPYC)."]}}